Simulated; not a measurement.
{"formula": "Y12InGa6", "space_group": "Im-3", "property": "Bader charges", "method": {"name": "r²SCAN, with Bader's analysis of the density", "program": "our DFT code", "known_error": "In our tests on over 100 crystals, our DFT code's and VASP's mean charges of an element differed by 0.01 e in the median, and by about 0.3 e at most, in perchlorates, where our DFT code's match a calculation with all the electrons."}, "notes": ["A Bader charge is not an oxidation state: in a salt it's usually smaller, and in an alloy it also counts how the atoms share the space.", "Our own script averages the atoms' charges, and gives any maximum of the density on a bond between two like atoms of a non-metal or metalloid to those atoms.", "Electrons between the atoms, as in an electride, count as an atom's unless the density has a maximum there."], "structure": {"cell": {"a": 10.112}, "sites": [["Y", "24g", 0, 0.1896, 0.2966], ["In", "2a", 0, 0, 0], ["Ga", "12e", 0.1207, 0, 0.5]], "relaxed_in": "r²SCAN", "starting_structure": "a calculated one from the Alexandria database"}, "values": {"mean_charges_e": {"Y": 1.26, "In": -2.66, "Ga": -1.89}, "mean_basin_volumes_Å3": {"Y": 21.8, "In": 53.2, "Ga": 31.5}, "electrons_outside_the_atoms_per_formula_unit": 1.1}, "ground_state": {"method": "r²SCAN", "program": "our DFT code", "energy_above_hull_meV_per_atom": 107, "magnetic_order": "none"}, "notes_on_the_results": {"notes": ["The density has maxima away from the nuclei, whose 1.10 electrons per formula unit belong to no atom.", "The basins leave out 3% of the cell, where the density is under 0.001 electrons per bohr³ or belongs to no atom."]}, "run_times": {"this_property": ["Our DFT code, r²SCAN single point with Bader charges (19 atoms, 6×6×6 k-mesh): 15 s on 16 vCPUs (Intel Xeon)."]}}